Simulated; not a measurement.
{"material": "amorphous SiO₂/largely crystalline HfO₂ with an oxide layer of 50% Gd and 50% Sm, at 3.6×10¹⁴ cations/cm²", "family": "thinner and thicker dipole layers between amorphous silica and largely crystalline hafnia", "design": {"dopant": "Sm", "codopant": "Gd", "share": 50, "cations": 4}, "added_cations_1e14_per_cm2": {"Gd": 1.81, "Sm": 1.81}, "method": "Learned potentials made this structure. NEP89 quenched the two films, and PET-MAD relaxed them, and then, with every mass set to 25 u, melted the middle of the stack at 5000 K, held it at 3200 K for 4.5 ps, cooled it to 1400 K in 9 ps and then to 100 K, and relaxed it. r²SCAN in VASP at 420 eV (PAW, Γ point, dipole correction) then relaxed it for up to 12 steps, towards 0.12 eV/Å. Atoms tagged 0 stayed where the potentials put them, and those tagged 2 moved as one body. A threshold shift is the vacuum step of a blank, which is the same stack with a layer of HfO₂, less this stack's. The learned potential is poor for open 4f shells, so it melted Y in place of Gd, and only the DFT relaxation tells the two apart. There Gd is trivalent, with its 4f electrons held in the core, so their levels are left out of the gap. The learned potential is poor for open 4f shells, so it melted Y in place of Sm, and only the DFT relaxation tells the two apart. There Sm is trivalent, with its 4f electrons held in the core, so their levels are left out of the gap. Our DFT code has no PAW file of Eu, Gd or Yb with 4f in the core, so VASP calculated these cells. The undoped ones are our DFT code's. The blank's layer has as many cations as this one. What HSE06 adds to the blank is taken from a blank with eight. No cell was tested for whether bonds still join the silica to the hafnia.", "check_against_measurements": "At this dose the method failed its check. With La, Al and Y, mean shifts from the blank were 0.165 V off, where predicting no shift gives 0.166, though the three came out in the measured order. From the stack with no layer, which wasn't the check's zero, they were 0.05 V off. The measured values were interpolated or scaled from other doses, and the other elements and quantities are unchecked at this one. Measured with Gd alone, in other stacks: about −0.35 V from a cap of unknown dose, though +0.11 V without the gate's silicon overlayer (Caraveo-Frescas et al., Applied Physics Letters, 2012). No measured shift was compared for Sm.", "limits": "There is no silicon channel, gate metal or fixed charge, and the layer was put at the interface by hand. The potentials have no explicit long-range electrostatics. PET-MAD's energies favour large dipoles more than r²SCAN's do, so it probably exaggerates differences between layers. The slab's free faces can set its gap. The melt's height is fixed by an assumed volume for each oxide, which the added thickness mostly repeats.", "note": "This is one small glass. Its step scatters from glass to glass by 0.6 to 1.2 V, depending on the layer, so only the mean of many is a prediction. A state's shares are of its weight inside VASP's PAW spheres, and another division would give other shares.", "caution": "Some of these results are doubtful; see the notes after them.", "zero_of_the_shifts": "The blank only adds HfO₂ to HfO₂, which should shift nothing, yet its vacuum step lies 0.21 ± 0.05 V from that of the stack with no layer, for an unknown cause. So the zero of these shifts is unsure by about that much, and those from the blank were mostly more negative than the measured ones.", "threshold_shift_of_all_cells_V": {"mean": -0.301, "standard_error": 0.076, "cells": 128, "mean_from_the_stack_with_no_layer": -0.088}, "r2SCAN": {"vacuum_step_hafnia_less_silica_eV": -0.789, "slab_gap_eV": 4.039, "highest_filled_state_shares": {"O": 0.94, "Si": 0.0, "Hf": 0.05, "Gd": 0.01, "Sm": 0.0}, "lowest_empty_state_shares": {"O": 0.14, "Si": 0.0, "Hf": 0.85, "Gd": 0.01, "Sm": 0.0}, "threshold_shift_V": -0.599, "largest_force_left_eV_per_angstrom": 0.414, "dopants": {"Gd": {"effective_coordination_number": 5.43, "oxygen_bond_angstrom": 2.293, "share_of_its_oxygens_on_Si": 0.25, "share_of_its_oxygens_on_Hf": 0.83}, "Sm": {"effective_coordination_number": 5.49, "oxygen_bond_angstrom": 2.36, "share_of_its_oxygens_on_Si": 0.25, "share_of_its_oxygens_on_Hf": 0.83}}, "Si_O_Si_bridges": 45, "oxygens_on_one_Si": 6, "O_O_bonds": 0}, "structure_from_the_learned_potentials": {"cell_angstrom": [10.5, 10.5, 28.0], "elements": "O O Si O Si O O O O O Si Si O O O O O O O Si O O Si O O O O O Si O O O O Si O Si O Si O O Si O O O Si O O O Si O Si Si Si Si Si O O O O O O O O O Si Si Si Si O Si O Si O O O Hf O O O O O O O Hf Hf O O O O O Hf Hf O O O O O O Hf Hf O O Hf O Hf O O Hf Hf O Hf Hf O O Hf O Hf O O Hf O O O O O O Hf O Hf O O Hf O O O Hf O Hf Hf O O Hf Hf O O O O Gd O Sm Gd Sm O O", "tags": "1110110010000111110001001100101010111010100110110100000000110000011111112122121211122221112122111121111112211221122212222121222211221112112221121111111111", "positions_angstrom": [[1.934, 3.617, 12.19], [10.216, 4.693, 9.605], [2.307, 0.428, 9.544], [2.556, 7.418, 8.793], [2.452, 2.139, 11.889], [4.307, 0.632, 18.981], [2.048, 0.667, 7.966], [3.734, 3.728, 6.032], [1.574, 9.545, 9.941], [0.396, 8.59, 7.748], [4.088, 7.032, 8.442], [5.14, 9.681, 6.913], [4.251, 5.845, 7.355], [2.283, 1.193, 13.164], [5.252, 0.07, 12.137], [9.848, 2.939, 13.568], [0.09, 7.352, 9.926], [0.759, 5.79, 11.803], [7.866, 5.01, 7.643], [4.957, 4.532, 6.717], [5.914, 10.472, 8.115], [8.209, 0.043, 9.396], [1.022, 4.642, 8.606], [4.654, 8.32, 7.652], [6.253, 1.621, 10.287], [6.416, 8.97, 10.337], [7.579, 8.41, 7.944], [7.849, 2.363, 8.382], [8.517, 2.451, 12.808], [9.134, 9.117, 5.871], [8.878, 8.142, 14.961], [1.551, 3.405, 7.694], [7.102, 4.274, 10.017], [1.189, 8.236, 9.096], [0.028, 0.146, 14.097], [10.12, 5.978, 10.652], [4.631, 8.007, 11.942], [7.139, 3.821, 8.462], [3.457, 5.7, 11.871], [9.204, 5.132, 5.5], [2.104, 5.0, 11.378], [6.347, 9.361, 5.838], [3.873, 10.435, 6.24], [2.205, 4.854, 9.736], [5.869, 9.068, 11.881], [7.524, 7.031, 5.757], [6.103, 5.817, 11.942], [1.73, 1.576, 10.535], [2.306, 0.413, 6.382], [3.901, 0.345, 9.857], [7.704, 5.474, 6.095], [7.001, 9.549, 8.938], [0.225, 5.644, 5.888], [2.143, 3.384, 6.152], [7.676, 8.526, 6.318], [5.615, 3.677, 7.933], [6.231, 4.824, 5.688], [2.024, 1.841, 5.649], [4.867, 6.561, 9.758], [8.676, 1.92, 11.212], [0.423, 7.21, 5.432], [0.58, 5.734, 7.482], [1.295, 9.807, 5.716], [1.266, 4.502, 5.323], [0.193, 8.676, 6.156], [4.756, 6.506, 11.374], [7.376, 4.935, 11.462], [7.829, 1.547, 9.862], [8.65, 5.953, 11.303], [1.572, 0.434, 14.42], [4.05, 2.292, 11.587], [4.892, 1.092, 10.916], [9.182, 6.914, 20.842], [9.298, 1.611, 16.285], [7.432, 9.667, 22.616], [5.685, 8.378, 22.236], [1.638, 7.326, 16.848], [2.187, 4.394, 20.652], [2.677, 4.601, 16.413], [3.936, 1.984, 22.675], [4.223, 7.003, 15.128], [0.325, 8.294, 19.24], [7.418, 5.767, 19.104], [9.189, 3.136, 22.24], [0.434, 0.55, 21.142], [5.69, 4.386, 20.656], [0.438, 1.984, 22.669], [2.342, 9.608, 17.626], [7.57, 3.788, 12.581], [7.73, 0.378, 18.886], [9.183, 8.379, 22.234], [5.762, 6.655, 18.311], [3.93, 9.669, 22.61], [7.434, 7.227, 22.663], [1.715, 1.461, 15.715], [9.068, 7.053, 17.801], [0.471, 3.184, 17.924], [5.862, 1.659, 17.197], [7.434, 5.795, 21.136], [10.149, 7.265, 16.228], [4.464, 8.27, 17.914], [4.703, 9.98, 15.947], [3.264, 8.545, 15.998], [0.272, 0.684, 19.051], [8.958, 10.328, 15.235], [3.931, 7.229, 22.662], [3.934, 4.424, 22.608], [2.131, 8.028, 18.793], [9.187, 5.012, 18.33], [0.43, 9.67, 22.607], [3.933, 5.798, 21.136], [5.381, 2.806, 18.697], [5.287, 4.519, 17.724], [7.438, 1.982, 22.677], [3.935, 0.55, 21.148], [0.436, 4.425, 22.604], [4.59, 5.024, 15.846], [5.688, 9.637, 20.658], [2.185, 6.917, 20.838], [5.689, 3.133, 22.243], [2.187, 1.665, 20.854], [6.946, 8.422, 18.388], [5.684, 6.911, 20.846], [7.096, 10.055, 16.018], [2.182, 9.64, 20.652], [9.186, 4.39, 20.653], [2.187, 3.136, 22.238], [5.687, 1.662, 20.861], [8.984, 8.924, 18.689], [6.847, 8.77, 13.088], [9.185, 1.665, 20.856], [7.436, 0.548, 21.149], [0.545, 5.61, 19.029], [3.587, 6.078, 18.97], [5.146, 3.457, 14.894], [2.183, 8.381, 22.232], [6.262, 6.359, 16.429], [5.709, 10.043, 17.848], [0.433, 5.8, 21.13], [7.439, 4.423, 22.611], [9.178, 9.64, 20.656], [9.211, 1.724, 18.251], [2.182, 4.556, 18.338], [0.435, 7.229, 22.658], [9.767, 9.476, 16.944], [9.883, 5.214, 16.299], [2.261, 9.495, 14.627], [2.155, 1.174, 17.99], [8.054, 3.306, 18.4], [0.229, 3.218, 15.481], [5.822, 1.4, 14.993], [6.564, 8.072, 15.063], [7.763, 1.348, 13.817], [3.386, 2.976, 18.66]]}, "structure_after_r2SCAN": {"cell_angstrom": [10.5, 10.5, 28.0], "elements": "O O Si O Si O O O O O Si Si O O O O O O O Si O O Si O O O O O Si O O O O Si O Si O Si O O Si O O O Si O O O Si O Si Si Si Si Si O O O O O O O O O Si Si Si Si O Si O Si O O O Hf O O O O O O O Hf Hf O O O O O Hf Hf O O O O O O Hf Hf O O Hf O Hf O O Hf Hf O Hf Hf O O Hf O Hf O O Hf O O O O O O Hf O Hf O O Hf O O O Hf O Hf Hf O O Hf Hf O O O O Gd O Sm Gd Sm O O", "tags": "1110110010000111110001001100101010111010100110110100000000110000011111112122121211122221112122111121111112211221122212222121222211221112112221121111111111", "positions_angstrom": [[2.089, 3.658, 12.224], [10.217, 4.688, 9.605], [2.292, 0.434, 9.529], [2.556, 7.418, 8.793], [2.516, 2.188, 11.721], [4.364, 0.19, 18.367], [2.048, 0.667, 7.966], [3.734, 3.728, 6.032], [1.55, 9.56, 9.944], [0.396, 8.59, 7.748], [4.088, 7.032, 8.442], [5.14, 9.681, 6.913], [4.251, 5.845, 7.355], [2.384, 1.029, 12.804], [5.227, 0.126, 12.106], [10.1, 2.813, 13.094], [0.105, 7.342, 9.928], [0.756, 5.768, 11.806], [7.866, 5.01, 7.643], [4.957, 4.532, 6.717], [5.914, 10.472, 8.115], [8.252, -0.007, 9.346], [1.022, 4.642, 8.606], [4.654, 8.32, 7.652], [6.318, 1.534, 10.261], [6.381, 8.986, 10.302], [7.579, 8.41, 7.944], [7.849, 2.363, 8.382], [8.668, 2.396, 12.566], [9.134, 9.117, 5.871], [8.957, 7.7, 14.285], [1.551, 3.405, 7.694], [7.068, 4.286, 10.002], [1.189, 8.236, 9.096], [0.164, -0.221, 13.52], [10.121, 5.976, 10.648], [4.963, 8.001, 12.176], [7.139, 3.821, 8.462], [3.442, 5.866, 11.834], [9.204, 5.132, 5.5], [2.142, 5.045, 11.38], [6.347, 9.361, 5.838], [3.873, 10.435, 6.24], [2.206, 4.858, 9.741], [6.03, 9.203, 11.862], [7.524, 7.031, 5.757], [6.128, 5.75, 11.984], [1.743, 1.72, 10.362], [2.306, 0.413, 6.382], [3.887, 0.298, 9.849], [7.704, 5.474, 6.095], [7.001, 9.549, 8.938], [0.225, 5.644, 5.888], [2.143, 3.384, 6.152], [7.676, 8.526, 6.318], [5.615, 3.677, 7.933], [6.231, 4.824, 5.688], [2.024, 1.841, 5.649], [4.87, 6.671, 9.808], [8.809, 1.972, 10.974], [0.423, 7.21, 5.432], [0.58, 5.734, 7.482], [1.295, 9.807, 5.716], [1.266, 4.502, 5.323], [0.193, 8.676, 6.156], [4.831, 6.556, 11.429], [7.41, 4.898, 11.446], [7.873, 1.502, 9.77], [8.641, 5.963, 11.274], [1.695, 0.039, 13.922], [4.099, 2.388, 11.372], [4.9, 1.111, 10.826], [9.229, 6.487, 20.164], [9.482, 1.117, 15.701], [7.479, 9.24, 21.937], [5.732, 7.951, 21.558], [1.742, 6.886, 16.191], [2.234, 3.968, 19.974], [2.687, 4.076, 15.806], [3.983, 1.557, 21.996], [4.222, 6.488, 14.606], [0.374, 7.871, 18.564], [7.474, 5.378, 18.448], [9.236, 2.709, 21.562], [0.481, 0.124, 20.463], [5.737, 3.959, 19.977], [0.485, 1.558, 21.991], [2.472, 9.129, 16.995], [7.695, 3.738, 12.515], [7.766, 0.007, 18.255], [9.23, 7.952, 21.556], [5.807, 6.202, 17.684], [3.976, 9.242, 21.932], [7.48, 6.8, 21.984], [1.882, 0.947, 15.273], [9.12, 6.695, 17.118], [0.589, 2.737, 17.399], [5.844, 1.222, 16.59], [7.481, 5.368, 20.458], [10.25, 6.909, 15.568], [4.564, 7.816, 17.271], [4.948, 9.392, 15.289], [3.357, 8.094, 15.385], [0.238, 0.169, 18.398], [9.003, 9.925, 14.536], [3.978, 6.802, 21.984], [3.981, 3.997, 21.93], [2.17, 7.553, 18.134], [9.246, 4.688, 17.655], [0.477, 9.243, 21.928], [3.98, 5.371, 20.458], [5.393, 2.354, 18.094], [5.294, 4.061, 17.118], [7.485, 1.555, 21.999], [3.982, 0.124, 20.47], [0.483, 3.998, 21.925], [4.626, 4.544, 15.256], [5.735, 9.21, 19.979], [2.232, 6.49, 20.16], [5.736, 2.706, 21.564], [2.234, 1.238, 20.176], [7.032, 7.994, 17.7], [5.731, 6.484, 20.167], [7.307, 9.721, 15.592], [2.229, 9.214, 19.974], [9.233, 3.963, 19.974], [2.234, 2.709, 21.56], [5.734, 1.234, 20.182], [9.1, 8.568, 17.964], [7.207, 9.215, 12.924], [9.232, 1.238, 20.178], [7.483, 0.121, 20.471], [0.626, 5.229, 18.377], [3.636, 5.64, 18.329], [5.12, 3.012, 14.244], [2.23, 7.954, 21.553], [6.33, 5.82, 15.831], [5.823, 9.615, 17.252], [0.48, 5.373, 20.452], [7.486, 3.996, 21.932], [9.225, 9.213, 19.977], [9.279, 1.367, 17.599], [2.23, 4.101, 17.76], [0.482, 6.802, 21.98], [9.937, 8.982, 16.202], [10.024, 4.861, 15.728], [2.448, 9.124, 13.988], [2.205, 0.696, 17.478], [8.178, 2.977, 17.619], [0.596, 2.928, 14.999], [5.916, 0.976, 14.385], [6.638, 7.652, 14.601], [7.957, 1.211, 13.448], [3.443, 2.544, 18.109]]}, "notes_on_the_results": {"known_limit": "Where our DFT code holds a lanthanide's 4f shell in the core, it uses pslibrary's PAW files with an added f projector. That projector was set by agreement with VASP, so a repeat in VASP isn't wholly independent. "}, "run_times": ["melt and quench of 2 cells with the learned potential PET-MAD, 64 runs (154 atoms): 2,703 to 4,880 s each on 4 vCPUs (AMD EPYC).", "r²SCAN relaxation in VASP, 128 runs (154 atoms): 825 to 3,685 s each on 16 vCPUs (AMD EPYC, Intel Xeon).", "HSE06 single point in VASP, 4 runs (154 atoms): 1,452 to 1,565 s each on 16 vCPUs (AMD EPYC)."]}